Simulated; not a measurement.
{"formula": "Zn2VO3(PO4)", "space_group": "Cm", "property": "electric field gradients and quadrupole couplings", "method": {"name": "r²SCAN", "program": "dft", "known_error": "In our tests on 74 crystals, 83 quadrupole couplings of various elements lay typically 10% from the measured ones, and within 25% four times in five, though small ones can be far off."}, "notes": ["The gradients are for atoms at rest. Vzz is the tensor's principal value of largest size. A coupling is the size of eQVzz/h, for the isotope's tabulated quadrupole moment Q (Stone, IAEA, INDC(NDS)-0833, 2021). A site's number counts its element's sites in the structure's order.", "The remaining notes are on the crystal's structure and ground state.", "In our tests on thirteen oxides of pentavalent V, the gap in r²SCAN was from 13% narrower than the measured one to 30% wider, and more often wider."], "caution": "Some of these results are doubtful; see the notes after them.", "values": {"sites": {"Zn": {"Vzz_1e21_V_per_m2": 4.99, "asymmetry": 0.93, "isotope": "67Zn", "quadrupole_coupling_size_MHz": 14.7, "highest_NQR_line_MHz": 3.94}, "V": {"Vzz_1e21_V_per_m2": 8.34, "asymmetry": 0.41, "Vzz_axis": "along a (towards a neighbouring O)", "isotope": "51V", "quadrupole_coupling_size_MHz": 10.5, "highest_NQR_line_MHz": 2.21}, "P": {"Vzz_1e21_V_per_m2": 3.46, "asymmetry": 0.24}, "O1": {"Vzz_1e21_V_per_m2": -3.36, "asymmetry": 0.68, "isotope": "17O", "quadrupole_coupling_size_MHz": 2.08, "highest_NQR_line_MHz": 0.581}, "O2": {"Vzz_1e21_V_per_m2": 10.2, "asymmetry": 0.05, "isotope": "17O", "quadrupole_coupling_size_MHz": 6.31, "highest_NQR_line_MHz": 1.89}, "O3": {"Vzz_1e21_V_per_m2": 8.52, "asymmetry": 0.07, "isotope": "17O", "quadrupole_coupling_size_MHz": 5.27, "highest_NQR_line_MHz": 1.58}, "O4": {"Vzz_1e21_V_per_m2": 9.29, "asymmetry": 0.65, "isotope": "17O", "quadrupole_coupling_size_MHz": 5.75, "highest_NQR_line_MHz": 1.61}, "O5": {"Vzz_1e21_V_per_m2": -4.55, "asymmetry": 0.7, "isotope": "17O", "quadrupole_coupling_size_MHz": 2.82, "highest_NQR_line_MHz": 0.783}}}, "structure": {"cell": {"a": 6.43, "b": 8.359, "c": 4.78, "beta": 104.33}, "sites": [["Zn", "4b", 0, 0.1913, 0], ["V", "2a", 0.2612, 0, 0.596], ["P", "2a", 0.7231, 0, 0.4063], ["O", "2a", 0.1135, 0, 0.2444], ["O", "2a", 0.5249, 0, 0.5378], ["O", "2a", 0.9164, 0, 0.6752], ["O", "4b", 0.221, 0.3487, 0.2261], ["O", "4b", 0.2645, 0.1706, 0.7902]], "relaxed_in": "r²SCAN", "starting_structure": "a calculated one from the Open Quantum Materials Database"}, "ground_state": {"method": "r²SCAN", "program": "dft", "energy_above_hull_meV_per_atom": 6, "magnetic_order": "none"}, "notes_on_the_results": {"notes": ["By Löwdin's projections, V's d orbitals hold 3.21 electrons, and dxy + dx²−y² − (dxz + dyz)/2 − dz² is +0.23, with z along the axis of Vzz. These counts move charge from anions to cations, so they compare only between sites with like neighbours, and to about 0.03 electron. A positive imbalance makes Vzz more positive, but uneven p orbitals, which aren't counted, often outweigh it.", "Where the asymmetry is near 1, Vzz's sign and axis say little."]}, "run_times": {"this_property": ["r²SCAN single point with electric field gradients (11 atoms, 324 k-points): 27 s on 4 vCPUs (AMD EPYC).", "r²SCAN single point (11 atoms, 324 k-points): 35 s on 4 vCPUs (AMD EPYC).", "Together these used 4.1 vCPU-minutes."]}}